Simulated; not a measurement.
{"formula": "KF", "space_group": "Pm-3m", "property": "spin–orbit splittings at the band edges", "method": {"name": "r²SCAN with spin–orbit coupling", "program": "dft", "known_error": "In our tests on 11 semiconductors with no atom heavier than tellurium, r²SCAN's split-off energies were typically 5% under the measured ones (in Carrier and Wei, arXiv:cond-mat/0403409), while its gaps are usually too narrow, and its spin splittings have had only one test against measurement (Sakano et al., arXiv:1205.3005)."}, "notes": ["The bands, and so the gap, were made self-consistent with spin–orbit coupling, with no atom moved.", "The crystal has an inversion, which with time reversal keeps every level twofold, so no band's spins are split.", "The remaining notes are on the crystal's structure and ground state.", "A real form can lie above another if it is made at high pressure or temperature. DFT can also misrank two forms, as r²SCAN puts rutile above anatase, and hcp Co above bcc.", "The gap of a halide in r²SCAN is typically 25 to 35% too narrow, by our tests."], "values": {"r²SCAN_gap_without_the_coupling_eV": 7.72, "r²SCAN_gap_with_the_coupling_eV": 7.72, "valence_top_at": "M", "conduction_bottom_at": "Γ", "valence_spin_splitting_meV": 0, "valence_spin_splitting_coefficient_α_eV_Å": 0, "conduction_spin_splitting_meV": 0, "conduction_spin_splitting_coefficient_α_eV_Å": 0}, "measured": ["Measured on KF (Fm-3m): band gap 10.9 eV.", "Measured on KF (rock-salt, Fm-3m): band gap 11.0 eV (approximate).", "Measured on KF (rocksalt, Fm-3m): band gap 10.9 eV (80 K, direct, Γ15(3/2)-Γ1 interband threshold, optical absorption)."], "structure": {"cell": {"a": 3.179}, "sites": [["K", "1a", 0, 0, 0], ["F", "1b", 0.5, 0.5, 0.5]], "relaxed_in": "r²SCAN", "starting_structure": "a calculated one from the Materials Project"}, "ground_state": {"method": "r²SCAN", "program": "dft", "energy_above_hull_meV_per_atom": 57, "magnetic_order": "none"}, "notes_on_the_results": {"notes": ["Without the coupling, neither edge is a threefold level that lies clear of the other bands, so no split-off energy is given.", "The remaining notes are on the crystal's structure and ground state.", "The crystal lies 57 meV per atom above another structure of this formula, a measured one (COD 9008652) in space group Fm-3m."]}, "run_times": {"this_property": ["r²SCAN+SOC single point with band energies (2 atoms, 256 k-points, with a search for the band edges over many further k-points): 6 s on 4 vCPUs (AMD EPYC)."]}}